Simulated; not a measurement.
{"material": "amorphous Si₀.₉Ho₀.₁O₁.₉₅ on Si", "family": "amorphous insulators on silicon, germanium and other cubic channels", "design": {"channel": "Si", "host": "Si", "guest": "Ho", "share": 0.1, "nitrogen": 0}, "what": "one periodic stack of amorphous Si₀.₉Ho₀.₁O₁.₉₅ and Si(001), with two interfaces", "formula": "Ho4O98Si126", "method": "A stack is periodic, with two abrupt interfaces on Si(001), and has no native oxide, interlayer, hydrogen or fixed charge. The insulator has just enough extra anions to take the electrons of the faces' cut bonds. The insulator was melted and quenched between the faces by the learned potential PET-MAD, with every mass set to 25 u, under restraints that keep the channel whole, its back bonds free of anions, the anions apart and the film unpolarised. Then r²SCAN relaxed it for up to about eight steps at one k-point, with the channel's inner planes held, and lined up the two sides by the potentials at their atoms. The insulator's edges are medians over 6 cells of the glass alone, which PET-MAD quenched and r²SCAN relaxed. They are from PBE0 with 1/ε∞ of exact exchange, in one snapshot of PET-MAD's zero-point and 300 K vibrations. The channel's edges are HSE06's at r²SCAN's lattice, with the valence edge raised as spin–orbit coupling raises r²SCAN's. The code is our DFT code, but for the channel's lattice and spin–orbit shift and the glass's ε∞, which are VASP's.", "check_against_measurements": {"summary": "This method failed its check, against internal photoemission from one group on 12 channels and photoemission from seven groups on silicon. Between channels, a change in the insulator's conduction edge over the channel's valence edge was 0.68 eV off (root mean square), where 0.5 was allowed and predicting no change gives 0.70. A change of insulator was 0.69 eV off for electrons, against 0.64, and 0.87 for holes, against 0.92. Without silica, both were about twice as far off as predicting no change. Against internal photoemission, the conduction edges of insulators other than silica lay 0.5 eV too low on silicon, on average, and 0.5 eV too high on germanium. Barriers for holes were 0.7 eV too high on average, and Al₂O₃'s and HfO₂'s on silicon 0.9 to 2.3 eV too high. Nine of the alloy channels weren't compared, SiGe among them. The channel's gap, which the barrier for electrons subtracts, is unchecked, as are the density, the permittivity and the bonds.", "properties": {}}, "known_limit": "Where our DFT code holds a lanthanide's 4f shell in the core, it uses pslibrary's PAW files with an added f projector. That projector was set by agreement with VASP, so a repeat in VASP isn't wholly independent.", "caveats": ["The potential feels no long-range field, and it sets where the ions near the interface end up, and so the interface's dipole. Melting eight pairs again in r²SCAN moved their mean barriers by up to 0.7 eV, and the standard errors leave that out.", "A stack has a gap if r²SCAN gives it over 0.3 eV at its one k-point. The others are averaged in, and the mean is unsound if they are the majority.", "The learned potential treated Ho as Y. DFT has Ho with its 4f shell in the core, so the edges leave out any 4f levels.", "By our own rule, a cell is partly crystallised if its cations' strongest Bragg peak is over half a perfect crystal's. Glassy ones have 0.15 to 0.4 of it, and some lie between.", "The hybrid's gaps of these glasses can miss those of real films by about 2 eV either way. Silica's is 9.9 eV against a measured 8.9 (Afanas'ev and Stesmans, 2000)."], "against_photoemission": "This very pair wasn't compared. In the check's SiO₂ on Si, the insulator's conduction edge over the channel's valence edge is 0.11 eV below the median of 3 series of measurements (whose values span 0.2 eV), and the barrier for holes is 1.13 eV above the median of 5 series of measurements (whose values span 0.5 eV). This design may miss by another amount.", "this_stack": {"electron_barrier_ev": 3.099, "hole_barrier_ev": 4.486, "r2scan_gap_at_one_k_point_ev": 0.068}, "mean_of_all_stacks": {"electron_barrier_ev": 2.979, "hole_barrier_ev": 4.605, "percent_with_a_gap": 50.0}, "partly_crystallised": false, "strongest_bragg_peak_of_the_cations": 0.189, "mean_atom_of_the_channel_faces": {"bonds_to_insulator_anions": 2.0, "bonds_to_insulator_cations": 0.0, "bonds_along_the_face": 0.0, "share_with_under_four_bonds": 0.0}, "largest_force_left_ev_angstrom": 0.031, "quench_ps": 13.8, "structure_from_learned_potential": {"lattice_angstrom": [[10.88, 0.0, 0.0], [0.0, 10.88, 0.0], [0.0, 0.0, 32.523]], "sites_fractional": [["Si", 0.983, 0.9785, 0.4191], ["Si", 0.2627, 0.2792, 0.4228], ["Si", 0.0101, 0.5123, 0.4224], ["Si", 0.2345, 0.7021, 0.4221], ["Si", 0.5229, 0.0114, 0.4204], ["Si", 0.73, 0.2212, 0.4161], ["Si", 0.4804, 0.4779, 0.4136], ["Si", 0.7621, 0.782, 0.4222], ["Si", 0.1181, 0.374, 0.3779], ["Si", 0.3648, 0.1187, 0.3834], ["Si", 0.1314, 0.8646, 0.3822], ["Si", 0.3695, 0.616, 0.3729], ["Si", 0.6293, 0.3716, 0.3763], ["Si", 0.8742, 0.1154, 0.3743], ["Si", 0.624, 0.875, 0.3751], ["Si", 0.8672, 0.6253, 0.3821], ["Si", 0.9979, 0.2475, 0.3352], ["Si", 0.2478, 0.9954, 0.3379], ["Si", 0.9986, 0.7474, 0.3379], ["Si", 0.2425, 0.4935, 0.3332], ["Si", 0.4944, 0.2447, 0.3371], ["Si", 0.7476, 0.997, 0.3326], ["Si", 0.4974, 0.748, 0.3348], ["Si", 0.751, 0.5017, 0.3361], ["Si", 0.125, 0.125, 0.2927], ["Si", 0.375, 0.375, 0.2927], ["Si", 0.125, 0.625, 0.2927], ["Si", 0.375, 0.875, 0.2927], ["Si", 0.625, 0.125, 0.2927], ["Si", 0.875, 0.375, 0.2927], ["Si", 0.625, 0.625, 0.2927], ["Si", 0.875, 0.875, 0.2927], ["Si", 0.0, 0.0, 0.2509], ["Si", 0.25, 0.25, 0.2509], ["Si", 0.0, 0.5, 0.2509], ["Si", 0.25, 0.75, 0.2509], ["Si", 0.5, 0.0, 0.2509], ["Si", 0.75, 0.25, 0.2509], ["Si", 0.5, 0.5, 0.2509], ["Si", 0.75, 0.75, 0.2509], ["Si", 0.125, 0.375, 0.2091], ["Si", 0.375, 0.125, 0.2091], ["Si", 0.125, 0.875, 0.2091], ["Si", 0.375, 0.625, 0.2091], ["Si", 0.625, 0.375, 0.2091], ["Si", 0.875, 0.125, 0.2091], ["Si", 0.625, 0.875, 0.2091], ["Si", 0.875, 0.625, 0.2091], ["Si", 0.0, 0.25, 0.1673], ["Si", 0.25, 0.0, 0.1673], ["Si", 0.0, 0.75, 0.1673], ["Si", 0.25, 0.5, 0.1673], ["Si", 0.5, 0.25, 0.1673], ["Si", 0.75, 0.0, 0.1673], ["Si", 0.5, 0.75, 0.1673], ["Si", 0.75, 0.5, 0.1673], ["Si", 0.125, 0.125, 0.1254], ["Si", 0.375, 0.375, 0.1254], ["Si", 0.125, 0.625, 0.1254], ["Si", 0.375, 0.875, 0.1254], ["Si", 0.625, 0.125, 0.1254], ["Si", 0.875, 0.375, 0.1254], ["Si", 0.625, 0.625, 0.1254], ["Si", 0.875, 0.875, 0.1254], ["Si", 0.0019, 0.9979, 0.0861], ["Si", 0.2496, 0.2529, 0.0845], ["Si", 0.9998, 0.5027, 0.0827], ["Si", 0.2464, 0.7544, 0.0835], ["Si", 0.4975, 0.0048, 0.0825], ["Si", 0.7487, 0.2518, 0.0837], ["Si", 0.5019, 0.5017, 0.0852], ["Si", 0.7522, 0.7498, 0.0836], ["Si", 0.131, 0.3822, 0.0427], ["Si", 0.3706, 0.1324, 0.0406], ["Si", 0.1248, 0.8837, 0.0414], ["Si", 0.3768, 0.6289, 0.0455], ["Si", 0.6343, 0.3881, 0.0425], ["Si", 0.8825, 0.1269, 0.0467], ["Si", 0.6329, 0.8843, 0.0433], ["Si", 0.8779, 0.6271, 0.0397], ["Si", 0.0047, 0.2509, 0.0045], ["Si", 0.2114, 0.0416, 0.9993], ["Si", 0.9856, 0.7718, 0.0], ["Si", 0.279, 0.4879, 0.0016], ["Si", 0.4852, 0.2855, 0.0056], ["Si", 0.7874, 0.9847, 0.0034], ["Si", 0.5201, 0.7389, 0.0071], ["Si", 0.732, 0.5321, 0.9953], ["O", 0.464, 0.7918, 0.9658], ["O", 0.6408, 0.613, 0.7447], ["Ho", 0.1062, 0.0403, 0.6245], ["Si", 0.8342, 0.2515, 0.872], ["O", 0.1295, 0.6226, 0.6954], ["Si", 0.8783, 0.0517, 0.7604], ["Si", 0.5467, 0.7147, 0.5586], ["O", 0.211, 0.589, 0.7776], ["O", 0.5555, 0.0718, 0.916], ["O", 0.4066, 0.2994, 0.613], ["O", 0.4511, 0.6448, 0.5295], ["Si", 0.2258, 0.4444, 0.7937], ["O", 0.5588, 0.6864, 0.6722], ["Ho", 0.8779, 0.1257, 0.4983], ["O", 0.6044, 0.3989, 0.6513], ["Si", 0.5914, 0.5258, 0.7803], ["Si", 0.6258, 0.9808, 0.8088], ["Si", 0.984, 0.7817, 0.611], ["O", 0.7503, 0.5332, 0.945], ["O", 0.9044, 0.946, 0.7273], ["O", 0.5067, 0.9607, 0.7801], ["O", 0.2794, 0.2858, 0.5462], ["O", 0.6331, 0.8555, 0.8363], ["O", 0.7806, 0.3017, 0.8283], ["O", 0.8816, 0.691, 0.5923], ["O", 0.0208, 0.4787, 0.6379], ["O", 0.7531, 0.9878, 0.6628], ["O", 0.2851, 0.0851, 0.5964], ["Si", 0.2676, 0.8831, 0.7012], ["O", 0.3471, 0.7887, 0.6728], ["Si", 0.7416, 0.6005, 0.9009], ["Si", 0.3197, 0.3087, 0.8566], ["Si", 0.226, 0.3704, 0.51], ["O", 0.9579, 0.1229, 0.6584], ["O", 0.6159, 0.1272, 0.4254], ["O", 0.5091, 0.5525, 0.4563], ["O", 0.1089, 0.0811, 0.8669], ["O", 0.528, 0.9239, 0.6483], ["Si", 0.9122, 0.7612, 0.8573], ["Si", 0.4668, 0.0515, 0.7428], ["O", 0.8721, 0.5286, 0.5334], ["O", 0.0288, 0.68, 0.836], ["O", 0.4256, 0.3017, 0.6927], ["O", 0.074, 0.5279, 0.9003], ["O", 0.8684, 0.1085, 0.8671], ["O", 0.9179, 0.3294, 0.977], ["O", 0.2278, 0.9346, 0.8197], ["Si", 0.1279, 0.5819, 0.6474], ["O", 0.4386, 0.1876, 0.7616], ["O", 0.5845, 0.059, 0.7134], ["O", 0.7486, 0.0227, 0.7852], ["O", 0.1194, 0.6114, 0.4341], ["O", 0.621, 0.6324, 0.9988], ["Si", 0.9326, 0.643, 0.796], ["O", 0.5827, 0.8419, 0.5366], ["O", 0.0638, 0.3097, 0.6921], ["O", 0.0214, 0.0491, 0.4598], ["O", 0.961, 0.8956, 0.8654], ["Si", 0.7505, 0.432, 0.652], ["Si", 0.8389, 0.8884, 0.6866], ["O", 0.2101, 0.3341, 0.8894], ["O", 0.9546, 0.4519, 0.4635], ["O", 0.7607, 0.5016, 0.8647], ["O", 0.2673, 0.362, 0.7552], ["O", 0.934, 0.82, 0.6572], ["O", 0.2342, 0.5585, 0.96], ["O", 0.9248, 0.2888, 0.5295], ["Si", 0.6338, 0.8946, 0.4934], ["O", 0.5848, 0.0954, 0.8384], ["O", 0.2337, 0.4723, 0.6502], ["O", 0.2565, 0.9803, 0.9579], ["O", 0.1114, 0.6999, 0.6193], ["O", 0.4165, 0.7762, 0.8593], ["Si", 0.2911, 0.2289, 0.5917], ["Si", 0.659, 0.1575, 0.9392], ["O", 0.1037, 0.4413, 0.5249], ["O", 0.7316, 0.9981, 0.5027], ["O", 0.6912, 0.7768, 0.4664], ["Si", 0.4085, 0.3206, 0.7412], ["O", 0.7306, 0.2483, 0.9081], ["O", 0.447, 0.2636, 0.8775], ["O", 0.2245, 0.7964, 0.7429], ["O", 0.383, 0.3685, 0.4249], ["O", 0.1054, 0.42, 0.8233], ["O", 0.8291, 0.7352, 0.8158], ["Si", 0.6788, 0.6595, 0.6992], ["O", 0.5802, 0.1621, 0.6437], ["O", 0.8824, 0.5051, 0.7951], ["O", 0.5328, 0.6244, 0.8138], ["O", 0.8793, 0.8728, 0.4302], ["O", 0.361, 0.0378, 0.8752], ["O", 0.3166, 0.7049, 0.4645], ["O", 0.21, 0.7285, 0.9001], ["Si", 0.2398, 0.0603, 0.8438], ["O", 0.4946, 0.4276, 0.7613], ["O", 0.5747, 0.2395, 0.9689], ["Si", 0.98, 0.0332, 0.8474], ["Si", 0.6127, 0.0332, 0.6651], ["O", 0.96, 0.326, 0.882], ["Si", 0.1393, 0.63, 0.9296], ["O", 0.2762, 0.1957, 0.8264], ["Si", 0.4758, 0.7853, 0.6475], ["O", 0.8821, 0.8763, 0.9875], ["O", 0.1595, 0.2637, 0.6178], ["Si", 0.0835, 0.402, 0.8738], ["O", 0.9796, 0.0417, 0.798], ["Ho", 0.2392, 0.7466, 0.8295], ["Si", 0.759, 0.4461, 0.8176], ["O", 0.1567, 0.9404, 0.678], ["Si", 0.5542, 0.732, 0.8479], ["O", 0.0454, 0.7052, 0.9595], ["Si", 0.5048, 0.2901, 0.6495], ["O", 0.8528, 0.7026, 0.8978], ["O", 0.766, 0.5567, 0.6793], ["O", 0.8927, 0.1829, 0.7371], ["O", 0.3826, 0.3845, 0.9885], ["O", 0.6658, 0.6297, 0.5663], ["Si", 0.9583, 0.4224, 0.5135], ["O", 0.0031, 0.6897, 0.7564], ["O", 0.6156, 0.6746, 0.8899], ["O", 0.4707, 0.74, 0.6007], ["O", 0.7905, 0.4625, 0.6056], ["O", 0.8232, 0.3235, 0.6756], ["O", 0.2079, 0.2802, 0.4697], ["Si", 0.4894, 0.1199, 0.8747], ["Ho", 0.3584, 0.8649, 0.9199], ["Si", 0.3985, 0.597, 0.4871], ["O", 0.3351, 0.4333, 0.8289], ["O", 0.3197, 0.4777, 0.498], ["O", 0.108, 0.1465, 0.9892], ["Si", 0.9323, 0.2297, 0.6899], ["O", 0.0175, 0.9029, 0.5868], ["O", 0.5154, 0.9454, 0.4654], ["O", 0.7928, 0.2542, 0.4583], ["O", 0.3496, 0.9913, 0.7217], ["Si", 0.1198, 0.3687, 0.65], ["Si", 0.1424, 0.6737, 0.7396], ["O", 0.745, 0.0608, 0.9627], ["O", 0.7492, 0.7864, 0.7072], ["Si", 0.8034, 0.5774, 0.5741]]}, "structure_after_r2scan": {"lattice_angstrom": [[10.88, 0.0, 0.0], [0.0, 10.88, 0.0], [0.0, 0.0, 32.523]], "sites_fractional": [["Si", 0.9822, 0.9822, 0.4177], ["Si", 0.264, 0.2815, 0.4215], ["Si", 0.0103, 0.5125, 0.4209], ["Si", 0.2341, 0.7037, 0.4201], ["Si", 0.5245, 0.0115, 0.4197], ["Si", 0.7323, 0.2211, 0.4152], ["Si", 0.4809, 0.4812, 0.4121], ["Si", 0.763, 0.7833, 0.4207], ["Si", 0.1173, 0.3732, 0.3771], ["Si", 0.3658, 0.119, 0.3828], ["Si", 0.1317, 0.8671, 0.381], ["Si", 0.3697, 0.6187, 0.3712], ["Si", 0.6304, 0.3728, 0.3755], ["Si", 0.875, 0.1175, 0.3727], ["Si", 0.6227, 0.874, 0.3742], ["Si", 0.8668, 0.6253, 0.3811], ["Si", 0.9983, 0.248, 0.3343], ["Si", 0.2486, 0.9965, 0.3373], ["Si", 0.9987, 0.7477, 0.3378], ["Si", 0.2422, 0.4931, 0.3333], ["Si", 0.495, 0.245, 0.3373], ["Si", 0.7474, 0.9969, 0.3329], ["Si", 0.4979, 0.7486, 0.3339], ["Si", 0.7513, 0.5019, 0.3354], ["Si", 0.125, 0.125, 0.2927], ["Si", 0.375, 0.375, 0.2927], ["Si", 0.125, 0.625, 0.2927], ["Si", 0.375, 0.875, 0.2927], ["Si", 0.625, 0.125, 0.2927], ["Si", 0.875, 0.375, 0.2927], ["Si", 0.625, 0.625, 0.2927], ["Si", 0.875, 0.875, 0.2927], ["Si", 0.0, 0.0, 0.2509], ["Si", 0.25, 0.25, 0.2509], ["Si", 0.0, 0.5, 0.2509], ["Si", 0.25, 0.75, 0.2509], ["Si", 0.5, 0.0, 0.2509], ["Si", 0.75, 0.25, 0.2509], ["Si", 0.5, 0.5, 0.2509], ["Si", 0.75, 0.75, 0.2509], ["Si", 0.125, 0.375, 0.2091], ["Si", 0.375, 0.125, 0.2091], ["Si", 0.125, 0.875, 0.2091], ["Si", 0.375, 0.625, 0.2091], ["Si", 0.625, 0.375, 0.2091], ["Si", 0.875, 0.125, 0.2091], ["Si", 0.625, 0.875, 0.2091], ["Si", 0.875, 0.625, 0.2091], ["Si", 0.0, 0.25, 0.1673], ["Si", 0.25, 0.0, 0.1673], ["Si", 0.0, 0.75, 0.1673], ["Si", 0.25, 0.5, 0.1673], ["Si", 0.5, 0.25, 0.1673], ["Si", 0.75, 0.0, 0.1673], ["Si", 0.5, 0.75, 0.1673], ["Si", 0.75, 0.5, 0.1673], ["Si", 0.125, 0.125, 0.1254], ["Si", 0.375, 0.375, 0.1254], ["Si", 0.125, 0.625, 0.1254], ["Si", 0.375, 0.875, 0.1254], ["Si", 0.625, 0.125, 0.1254], ["Si", 0.875, 0.375, 0.1254], ["Si", 0.625, 0.625, 0.1254], ["Si", 0.875, 0.875, 0.1254], ["Si", 0.002, 0.9975, 0.0854], ["Si", 0.2498, 0.2519, 0.0838], ["Si", 0.0005, 0.5013, 0.0823], ["Si", 0.2472, 0.7531, 0.0831], ["Si", 0.4983, 0.0039, 0.0823], ["Si", 0.7497, 0.2508, 0.0831], ["Si", 0.5023, 0.5014, 0.0846], ["Si", 0.7517, 0.7492, 0.0833], ["Si", 0.1295, 0.3792, 0.0415], ["Si", 0.3706, 0.1296, 0.0397], ["Si", 0.1245, 0.8806, 0.0404], ["Si", 0.3767, 0.6281, 0.0441], ["Si", 0.6327, 0.385, 0.0413], ["Si", 0.8831, 0.1263, 0.0451], ["Si", 0.6319, 0.8821, 0.0424], ["Si", 0.8763, 0.6252, 0.0391], ["Si", 0.0088, 0.2449, 0.0015], ["Si", 0.2135, 0.0361, 0.9983], ["Si", 0.9829, 0.7701, 0.9994], ["Si", 0.2784, 0.485, 0.0012], ["Si", 0.4821, 0.2835, 0.0045], ["Si", 0.7874, 0.9815, 0.0031], ["Si", 0.5198, 0.738, 0.0053], ["Si", 0.7287, 0.5311, 0.9951], ["O", 0.4655, 0.7897, 0.9632], ["O", 0.6435, 0.5856, 0.7422], ["Ho", 0.105, 0.0279, 0.6213], ["Si", 0.8319, 0.2405, 0.8722], ["O", 0.1267, 0.6044, 0.6949], ["Si", 0.8752, 0.0417, 0.76], ["Si", 0.549, 0.7134, 0.5573], ["O", 0.2114, 0.5816, 0.7769], ["O", 0.5554, 0.0625, 0.9146], ["O", 0.404, 0.2796, 0.6132], ["O", 0.4495, 0.6522, 0.5273], ["Si", 0.2248, 0.4365, 0.7934], ["O", 0.5629, 0.6765, 0.6717], ["Ho", 0.8798, 0.1277, 0.4986], ["O", 0.6015, 0.387, 0.6487], ["Si", 0.5914, 0.5096, 0.7805], ["Si", 0.6227, 0.9664, 0.8081], ["Si", 0.9811, 0.7703, 0.6115], ["O", 0.7519, 0.5232, 0.9446], ["O", 0.9077, 0.9323, 0.7284], ["O", 0.5045, 0.9444, 0.7788], ["O", 0.2819, 0.289, 0.5454], ["O", 0.6299, 0.8414, 0.8357], ["O", 0.7767, 0.2877, 0.8279], ["O", 0.8745, 0.6824, 0.5937], ["O", 0.0162, 0.4641, 0.6359], ["O", 0.7524, 0.9737, 0.6655], ["O", 0.2762, 0.0748, 0.589], ["Si", 0.2663, 0.8698, 0.6988], ["O", 0.3479, 0.7741, 0.6713], ["Si", 0.7389, 0.5897, 0.9008], ["Si", 0.3161, 0.2967, 0.8557], ["Si", 0.2292, 0.3729, 0.5091], ["O", 0.956, 0.1098, 0.6546], ["O", 0.6181, 0.1268, 0.4224], ["O", 0.5089, 0.5575, 0.4543], ["O", 0.1075, 0.0661, 0.8665], ["O", 0.5281, 0.9141, 0.6489], ["Si", 0.9057, 0.7494, 0.8549], ["Si", 0.4616, 0.0376, 0.7428], ["O", 0.8749, 0.5299, 0.5319], ["O", 0.0229, 0.6658, 0.8345], ["O", 0.4266, 0.2903, 0.6928], ["O", 0.0706, 0.5205, 0.8998], ["O", 0.8662, 0.0972, 0.8677], ["O", 0.9268, 0.3176, 0.9705], ["O", 0.2254, 0.9226, 0.8179], ["Si", 0.1229, 0.567, 0.6468], ["O", 0.4277, 0.1722, 0.7612], ["O", 0.5806, 0.0518, 0.7141], ["O", 0.7456, 0.0075, 0.7839], ["O", 0.1194, 0.6124, 0.4308], ["O", 0.6193, 0.6323, 0.9941], ["Si", 0.9287, 0.6271, 0.7947], ["O", 0.589, 0.8413, 0.5361], ["O", 0.0599, 0.2939, 0.6897], ["O", 0.0173, 0.0542, 0.4583], ["O", 0.9573, 0.8835, 0.8602], ["Si", 0.748, 0.4192, 0.6487], ["Si", 0.8402, 0.8739, 0.6885], ["O", 0.2078, 0.3251, 0.8885], ["O", 0.9569, 0.4521, 0.4621], ["O", 0.7621, 0.4911, 0.8645], ["O", 0.2654, 0.3557, 0.754], ["O", 0.9348, 0.8101, 0.6577], ["O", 0.2311, 0.5543, 0.9592], ["O", 0.9306, 0.2906, 0.5283], ["Si", 0.6375, 0.8946, 0.4927], ["O", 0.5805, 0.0827, 0.8365], ["O", 0.2293, 0.458, 0.6479], ["O", 0.2576, 0.9743, 0.9564], ["O", 0.1068, 0.6854, 0.6187], ["O", 0.4113, 0.7612, 0.8578], ["Si", 0.2881, 0.2189, 0.5892], ["Si", 0.6538, 0.1516, 0.939], ["O", 0.1075, 0.4459, 0.5229], ["O", 0.7353, 0.9991, 0.4999], ["O", 0.6941, 0.7774, 0.4651], ["Si", 0.4055, 0.3072, 0.7414], ["O", 0.7262, 0.2408, 0.9071], ["O", 0.4448, 0.2516, 0.8752], ["O", 0.2168, 0.7862, 0.7392], ["O", 0.3831, 0.372, 0.4218], ["O", 0.1044, 0.4147, 0.8229], ["O", 0.824, 0.7201, 0.8131], ["Si", 0.6819, 0.6429, 0.6985], ["O", 0.5825, 0.1498, 0.6437], ["O", 0.8773, 0.4896, 0.793], ["O", 0.533, 0.6148, 0.8112], ["O", 0.8791, 0.8755, 0.4264], ["O", 0.3599, 0.025, 0.8734], ["O", 0.3152, 0.707, 0.4625], ["O", 0.2033, 0.7215, 0.899], ["Si", 0.2375, 0.0475, 0.8429], ["O", 0.4962, 0.4083, 0.7623], ["O", 0.5651, 0.2357, 0.9661], ["Si", 0.9773, 0.0248, 0.8467], ["Si", 0.6129, 0.0223, 0.6667], ["O", 0.9584, 0.3162, 0.8792], ["Si", 0.1337, 0.6238, 0.9297], ["O", 0.2699, 0.1844, 0.8255], ["Si", 0.4787, 0.7747, 0.6475], ["O", 0.8812, 0.8748, 0.9852], ["O", 0.1563, 0.2509, 0.6152], ["Si", 0.0814, 0.3942, 0.8738], ["O", 0.9761, 0.044, 0.7973], ["Ho", 0.2319, 0.7361, 0.8308], ["Si", 0.7574, 0.4327, 0.8183], ["O", 0.1613, 0.9288, 0.6728], ["Si", 0.5496, 0.7182, 0.8473], ["O", 0.0389, 0.7014, 0.9581], ["Si", 0.5037, 0.2762, 0.6495], ["O", 0.8458, 0.6957, 0.8958], ["O", 0.7669, 0.5441, 0.6754], ["O", 0.8833, 0.1681, 0.7333], ["O", 0.3808, 0.3825, 0.9864], ["O", 0.665, 0.6228, 0.562], ["Si", 0.9622, 0.4244, 0.5124], ["O", 0.9996, 0.6722, 0.7549], ["O", 0.6105, 0.6576, 0.8884], ["O", 0.4766, 0.7343, 0.6], ["O", 0.7843, 0.451, 0.6018], ["O", 0.821, 0.3086, 0.6707], ["O", 0.2111, 0.2827, 0.4685], ["Si", 0.4877, 0.1082, 0.8736], ["Ho", 0.3531, 0.8552, 0.9192], ["Si", 0.3982, 0.6008, 0.4855], ["O", 0.3344, 0.4213, 0.8279], ["O", 0.323, 0.4789, 0.4957], ["O", 0.1116, 0.1411, 0.9866], ["Si", 0.928, 0.2145, 0.6867], ["O", 0.0145, 0.8893, 0.586], ["O", 0.5189, 0.9451, 0.4645], ["O", 0.7966, 0.2509, 0.4572], ["O", 0.3486, 0.9771, 0.7194], ["Si", 0.1157, 0.3544, 0.648], ["Si", 0.1394, 0.6611, 0.7386], ["O", 0.7401, 0.0572, 0.9628], ["O", 0.7545, 0.7675, 0.7084], ["Si", 0.8009, 0.5706, 0.5726]]}, "definitions": "The barrier for holes is the channel's valence edge less the insulator's, and that for electrons is the insulator's conduction edge less the channel's. By our own rule, the glass's valence edge passes over one filled level for every 20 anions, which in oxides usually puts it 0.2 to 0.7 eV under the highest, and with nitrogen can put it further. Its conduction edge passes over up to as many empty levels that are spread over fewer than ten atoms.", "run_times": ["r²SCAN and HSE06 on the channel's crystal in our DFT code (8 atoms): 26 s on 16 vCPUs (Intel Xeon).", "melt, quench and vibrations of the glass with PET-MAD, 6 runs (115 atoms): 1,109 to 2,383 s each on 4 vCPUs (AMD EPYC, Intel Xeon).", "r²SCAN relaxation of the glass in our DFT code, 6 runs (115 atoms): 134 to 605 s each on 16 vCPUs (AMD EPYC, Intel Xeon).", "levels of the glass in our DFT code, once with HSE06 and twice with dielectric-dependent PBE0, 6 runs (115 atoms): 195 to 886 s each on 16 vCPUs (AMD EPYC, Intel Xeon).", "melt and quench of the insulator on the channel with PET-MAD, 10 runs (228 atoms): 553 to 1,497 s each on 16 vCPUs (AMD EPYC, Intel Xeon).", "r²SCAN relaxation of the stack in our DFT code, 10 runs (228 atoms): 93 to 312 s each on 16 vCPUs (AMD EPYC, Intel Xeon)."]}